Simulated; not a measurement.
{"title": "On NiCl₂(10-14), Hacac hands one acac to one Ni atom, and leaves with one of the surface's halogen atoms", "sort": "barrier of a ligand exchange", "process": "A model of a step in thermal atomic layer etching. Materials and reagents are varied systematically, so this pair needn't be a known or workable etch.", "equation": "Cl* + Hacac → acac* + HCl", "notation": "A star marks what is bound to the surface. Each gas is the one written molecule, though some would condense or form dimers, as those of Al and Ga do strongly. acac is acetylacetonate.", "surface": "NiCl₂(10-14). The reacting atom is one of the top Ni atoms, chosen for its low coordination. It starts with 5 Cl as neighbours, of which no Cl is terminal. Only paths that hand the ligand to that atom were searched.", "series": [{"series": "On chlorides, heavier halides and chlorinated surfaces, Hacac hands one acac to a metal atom, and leaves with one of the surface's halogen atoms", "what_changes": "the surface", "here": "NiCl₂(10-14)"}, {"series": "On the (10-14) face of a dichloride of the CdCl₂ type, Hacac hands one acac to a metal atom, and leaves with one of the surface's halogen atoms", "what_changes": "the compound", "here": "NiCl₂"}, {"series": "On NiCl₂(10-14), HL hands one L to one Ni atom, and leaves with one of the surface's halogen atoms", "what_changes": "the ligand L", "here": "acac"}], "method": {"slab": "The slab was cut from the crystal, at r²SCAN+rVV10's lattice, as a stoichiometric and nonpolar one whose ending the learned potential PET-MAD chose. Both its sides were relaxed in r²SCAN+rVV10 before its lowest atoms were held. Its ions start in high spin, all parallel. The searches for lower electronic states keep that order, and no Hubbard U is used. For this record DFT relaxed all but the 18 held atoms of the slab's 72 (Ni₂₄Cl₄₈), in a periodic cell of 12.48 by 12.48 Å at 112° (1.44 nm²) that is 27.5 Å high.", "dft": "Plane-wave PAW DFT, with a cutoff of 540 eV (around which the plane waves fade out), the Γ point alone, Gaussian smearing of 0.02 eV and a dipole correction. Each gas is one molecule in a box, at the same cutoff. Structures were converged on r²SCAN+rVV10's own forces, to 0.03 eV/Å unless a doubt says otherwise, by our optimiser, in which a learned potential only chooses the next point. Each energy is then a single point with a search for lower electronic states, magnetic ones included. The values in HSE06-D3(BJ), rev-vdW-DF2, RPBE and ωB97M-V are such single points on r²SCAN+rVV10's structures, and not those methods' own minima or saddles. RPBE has no dispersion term, so can put a state that dispersion binds, as it does a large adsorbed molecule, far too high.", "search": "Paths were searched with the potential PET-MAD (PET-MAD-S 1.6, learned from r²SCAN without spin), with D3(BJ) added. From 32 choices of reacting atoms it relaxed 313 poses with the bonds half made, tried to climb from 59 of them to saddles, and drove the bonds from 20 other starts, and found 15 paths, repeats included. The choices were of these sorts: H goes to a bridging Cl of the same Ni atom; H goes to a bridging Cl that isn't bonded to that Ni atom. 3 of the lowest paths were then tried in the DFT run that was kept. The record gives one that runs downhill from the gas if there is one, and otherwise the lowest, preferring those without side reactions. Each saddle has a negative curvature in DFT, and was followed down on both sides. A lower path, or another reaction altogether, may exist. Any barrier between the gas and the path's start wasn't searched for in DFT. Where a path's products lie above its saddle, it was ranked mostly by their energy in the potential. That potential was shown Mg in place of Ni, and Zn for the reacting atom. The potential also searched for deeper bound states, from about 30 starts in which the ligand had already passed. In r²SCAN+rVV10, none had a rise to the products over 0.1 eV above the path's largest.", "zero_point_terms": "They are harmonic, from the vibrations of 10 atoms at and around the reacting bonds, with all the others held. None is given for a value whose free molecule isn't wholly among those atoms.", "warnings": "The optimiser's points go through the program's interface for dynamics, which can warn of a trajectory's energy whenever the search jumps to an unrelated structure. A real change of electronic state at a given structure shows against its single point, and is then listed as a doubt."}, "known_errors": ["This sort missed our check against the temperatures at which chlorosilanes begin to exchange Cl for F on fluoride powders, which tests only an order. Over 14 cases, the path's highest point over the free reagent in r²SCAN+rVV10 put 16 of 22 like pairs (73%) in the measured order, where the mark was 75% and chance gives 50%. No other reagent or sort of surface was tested. Si(CH₃)₄, which doesn't react, lay above SiCl₄ on 5 of the 5 fluorides that have both values, where the mark was 5 of 6. No single step's measured barrier was found.", "A search with twice the effort and another seed led DFT to a highest saddle or a product over 0.1 eV lower in 8 of 28 repeated cases (by up to 1.19 eV), and to another sort of outcome in 3. On bare oxides alone, it found a lower one in 4 of 7. A finer k-mesh changed 14 cases' energies by 0.003 eV on average (0.4% of their mean size), and by at most 0.01.", "Molecules and crystals passed our check of the changes between like cases, against measured or tabulated enthalpies, which include the vibrations that these energies lack. r²SCAN+rVV10's mean errors, with their shares of the enthalpies' mean size, were 0.17 eV (5%) for 19 sublimations of halides, 0.10 eV (9%) for 13 gaseous dimers and adducts, 0.31 eV (33%) for 9 gas reactions that each exchange two to four F for Cl (half of it from InF₃ alone) and 0.33 eV (35%) for 4 reactions that form gaseous acetylacetonates. In the first two groups its values mostly lie above the enthalpies. On r²SCAN+rVV10's structures the four shares were 4, 8, 50 and 52% in HSE06-D3(BJ); 11, 10, 39 and 46% in rev-vdW-DF2; 43, 42, 41 and 53% in RPBE; 4, 5, 35 and 24% in ωB97M-V.", "Energies are electronic ones, extrapolated to no smearing, with no zero-point, thermal or entropy terms and no spin–orbit coupling. They hold for this slab and coverage, and the slab's size wasn't varied for this case."], "doubts": ["Some of these results are doubtful; see the notes after them."], "reacting_bonds": {"site_and_mechanism": "H goes to a bridging Cl of the same Ni atom", "bonds_to_form": ["O80–Ni23", "H73–Cl66"], "bonds_to_break": ["H73–O80"], "bonds_free_to_break_or_stay": ["Cl66–Ni23"]}, "outcome": "Two saddles were found on the path. The step's largest rise is from the adsorbed complex to the products apart.", "values": [{"quantity": "barrier", "definition": "The energy of saddle 2 less that of the adsorbed complex. It's the path's largest rise from a minimum to a later saddle. The path itself starts 0.47 eV above the latter, and no barrier between those two was calculated.", "eV": {"r²SCAN+rVV10": 1.9, "HSE06-D3(BJ)": 1.96, "rev-vdW-DF2": 1.7, "RPBE": 1.4, "ωB97M-V": 2.04}, "agreement": "The slab's 4 methods with dispersion span 0.34 eV, or 18% of r²SCAN+rVV10's value.", "zero_point_term_to_add_eV": {"r²SCAN+rVV10": -0.12}}, {"quantity": "saddle's energy from the gas", "definition": "The energy of saddle 2 less that of the reactants apart. It's negative where the saddle lies below the gas's level.", "eV": {"r²SCAN+rVV10": 0.76, "HSE06-D3(BJ)": 0.97, "rev-vdW-DF2": 0.82, "RPBE": 1.51, "ωB97M-V": 0.84}, "agreement": "The slab's 4 methods with dispersion agree on the sign, and span 0.21 eV, or 28% of r²SCAN+rVV10's value. RPBE, without dispersion, has the same sign as r²SCAN+rVV10."}, {"quantity": "reverse barrier", "definition": "The energy of saddle 2 less that of the path's end. It's the largest such rise on the way back from the path's end.", "eV": {"r²SCAN+rVV10": 0.38, "HSE06-D3(BJ)": 0.4, "rev-vdW-DF2": 0.35, "RPBE": 0.28, "ωB97M-V": 0.4}, "agreement": "The slab's 4 methods with dispersion span 0.05 eV, or 13% of r²SCAN+rVV10's value.", "zero_point_term_to_add_eV": {"r²SCAN+rVV10": -0.02}}, {"quantity": "largest rise", "definition": "Each method's own largest rise from one state to a later one, between the reactants and the products, among the states that it calculated. In r²SCAN+rVV10 it's from the adsorbed complex to the products apart.", "eV": {"r²SCAN+rVV10": 2.33, "HSE06-D3(BJ)": 2.25, "rev-vdW-DF2": 2.02, "RPBE": 1.51, "ωB97M-V": 2.37}, "agreement": "The slab's 4 methods with dispersion span 0.35 eV, or 15% of r²SCAN+rVV10's value.", "zero_point_term_to_add_eV": {"r²SCAN+rVV10": -0.16}}, {"quantity": "adsorption energy", "definition": "The energy of the adsorbed complex less that of the reactants apart. It's negative where the gas binds, before it reacts. Only places near the reacting sites were searched.", "eV": {"r²SCAN+rVV10": -1.14, "HSE06-D3(BJ)": -0.99, "rev-vdW-DF2": -0.88, "RPBE": 0.11, "ωB97M-V": -1.2}, "agreement": "The slab's 4 methods with dispersion agree on the sign, and span 0.32 eV, or 28% of r²SCAN+rVV10's value. RPBE, without dispersion, has the opposite sign to r²SCAN+rVV10."}, {"quantity": "reaction energy", "definition": "The energy of the products apart less that of the reactants apart. It's negative where the step releases energy. The surface after was relaxed from this path's end, and may not be in its lowest form.", "eV": {"r²SCAN+rVV10": 1.19, "HSE06-D3(BJ)": 1.26, "rev-vdW-DF2": 1.14, "RPBE": 1.19, "ωB97M-V": 1.17}, "agreement": "The slab's 4 methods with dispersion agree on the sign, and span 0.12 eV, or 10% of r²SCAN+rVV10's value. RPBE, without dispersion, has the same sign as r²SCAN+rVV10."}, {"quantity": "reaction energy before anything leaves", "definition": "The energy of the path's end less that of the reactants apart.", "eV": {"r²SCAN+rVV10": 0.39, "HSE06-D3(BJ)": 0.57, "rev-vdW-DF2": 0.47, "RPBE": 1.23, "ωB97M-V": 0.43}, "agreement": "The slab's 4 methods with dispersion agree on the sign, and span 0.18 eV, or 46% of r²SCAN+rVV10's value. RPBE, without dispersion, has the same sign as r²SCAN+rVV10."}, {"quantity": "desorption energy of what leaves", "definition": "The energy of the products apart less that of the path's end. It includes the surface's relaxation afterwards, and no barrier to it was searched for.", "eV": {"r²SCAN+rVV10": 0.8, "HSE06-D3(BJ)": 0.69, "rev-vdW-DF2": 0.66, "RPBE": -0.04, "ωB97M-V": 0.74}, "agreement": "The slab's 4 methods with dispersion agree on the sign, and span 0.14 eV, or 18% of r²SCAN+rVV10's value. RPBE, without dispersion, has the opposite sign to r²SCAN+rVV10.", "zero_point_term_to_add_eV": {"r²SCAN+rVV10": -0.05}}, {"quantity": "reaction energy once the surface has settled", "definition": "The same equation's energy, with the surface after in the lowest form that a separate search found for the ligand on that atom. It was relaxed by DFT, at a cutoff of 570 eV throughout, and no path to it was calculated. This record's doubts don't cover that form.", "eV": {"r²SCAN+rVV10": 0.16, "rev-vdW-DF2": 0.31, "RPBE": 0.84, "ωB97M-V": 0.07}, "agreement": "The slab's 3 methods with dispersion agree on the sign, and span 0.24 eV, or 150% of r²SCAN+rVV10's value. RPBE, without dispersion, has the same sign as r²SCAN+rVV10."}], "rate_constants": {"about": "log₁₀ of rates in s⁻¹ over one saddle at one site, by harmonic transition-state theory. Each takes its method's energies, and r²SCAN+rVV10's quantum vibrations of the atoms that the zero-point terms cover, with those under 50 cm⁻¹ raised to that. The spread is that of the methods with dispersion. It isn't the whole error, since tunnelling, other paths, anharmonic motion and the other atoms' entropy are left out. None is given where a barrier is too low for the theory, or from a molecule that the method binds by under 3kT. They haven't been checked against measurements, and aren't rates of growth or etching.", "tables": [{"of": "From the adsorbed complex over saddle 2. The molecule can desorb instead, so this doesn't rank gases by how readily they react. The products lie above this saddle, so the whole step can be far slower.", "rates": [{"celsius": 150, "log10_per_second": {"r²SCAN+rVV10": -7.8, "HSE06-D3(BJ)": -8.5, "rev-vdW-DF2": -5.4, "RPBE": null, "ωB97M-V": -9.4}, "spread_in_decades": 4.0}, {"celsius": 250, "log10_per_second": {"r²SCAN+rVV10": -3.7, "HSE06-D3(BJ)": -4.2, "rev-vdW-DF2": -1.7, "RPBE": null, "ωB97M-V": -5.0}, "spread_in_decades": 3.3}, {"celsius": 350, "log10_per_second": {"r²SCAN+rVV10": -0.8, "HSE06-D3(BJ)": -1.3, "rev-vdW-DF2": 0.8, "RPBE": null, "ωB97M-V": -1.9}, "spread_in_decades": 2.7}]}, {"of": "Backwards from the path's end over saddle 2. The molecule can desorb instead, so this doesn't rank gases by how readily they react.", "rates": [{"celsius": 150, "log10_per_second": {"r²SCAN+rVV10": 8.9, "HSE06-D3(BJ)": 8.7, "rev-vdW-DF2": 9.3, "RPBE": null, "ωB97M-V": 8.6}, "spread_in_decades": 0.7}, {"celsius": 250, "log10_per_second": {"r²SCAN+rVV10": 9.8, "HSE06-D3(BJ)": 9.6, "rev-vdW-DF2": 10.1, "RPBE": null, "ωB97M-V": 9.6}, "spread_in_decades": 0.5}, {"celsius": 350, "log10_per_second": {"r²SCAN+rVV10": 10.4, "HSE06-D3(BJ)": 10.2, "rev-vdW-DF2": 10.7, "RPBE": null, "ωB97M-V": 10.2}, "spread_in_decades": 0.5}]}]}, "notes": ["The first search's path had its top at +0.76 eV from the reactants apart in r²SCAN+rVV10, and a saddle at which none of the step's bonds was clearly changing. So the search was repeated from another seed. That gave no path, so this record gives the first.", "HSE06-D3(BJ)'s values are less sure, since the program warned of saddle 1, saddle 2, the path's end and the surface after the step (dispersion reference change)."], "states": {"about": "All of these are r²SCAN+rVV10's, unless a key names another method. An atom's number is its place in the cell, and a bonded neighbour is any atom within about 1.3 times the sum of the covalent radii, which at a saddle can be a mere contact. Energies count from the surface before the step, with any arriving gas far away. An imaginary wavenumber is from DFT's curvature along a direction that the optimiser's model gave, so its size is a lower limit. Stiff vibrations are the harmonic ones above 1300 cm⁻¹, of the atoms around the reacting bonds alone. Atoms' moments are Hirshfeld's. A slab's gap and edges are those of the whole thin slab at its k-points, surface states and underside included, so they aren't the material's own. Where a molecule has no bound empty level, its LUMO is a state of its box. The dipole is the whole cell's, and is positive where its positive end is on top.", "in_order": [{"state": "the surface before the step", "is": "a minimum", "lengths_Å": {"Cl66–Ni23": 2.3}, "bonded_neighbours_Å": {"Ni23": "Cl66 2.30, Cl61 2.30, Cl48 2.32, Cl57 2.41, Cl58 2.41", "Cl66": "Ni23 2.30, Ni22 2.30"}, "bader_charges_e": {"Ni23": 1.11, "Cl66": -0.57}, "moments_muB": {"cell": 48.0, "Ni23": 1.62}, "gap_eV": {"r²SCAN+rVV10": 1.77, "HSE06-D3(BJ)": 3.66}, "band_edges_from_the_vacuum_eV": {"r²SCAN+rVV10": {"highest_filled": -6.74, "lowest_empty": -4.97}, "HSE06-D3(BJ)": {"highest_filled": -7.54, "lowest_empty": -3.88}}, "dipole_e_Å": 0.0}, {"state": "the arriving gas", "is": "a molecule of C₅H₈O₂", "lengths_Å": {"H73–O80": 1.03}, "stiff_vibrations_per_cm": [1368, 1594, 2594], "bonded_neighbours_Å": {"H73": "O80 1.03", "O80": "H73 1.03, C78 1.31"}, "bader_charges_e": {"H73": 0.64, "O80": -1.2}, "homo_lumo_gap_eV": {"r²SCAN+rVV10": 4.08, "HSE06-D3(BJ)": 4.96}}, {"state": "the adsorbed complex", "is": "a minimum off the path, the lowest that was found with the gas whole, which may lie at another site", "energy_eV": -1.14, "lengths_Å": {"H73–O80": 1.01, "O74–Ni24": 2.12, "O80–Ni17": 2.34}, "stiff_vibrations_per_cm": [1318, 1513, 2831], "bonded_neighbours_Å": {"Ni17": "Cl62 2.32, Cl63 2.33, Cl34 2.38, Cl49 2.42, Cl60 2.43", "Ni24": "O74 2.12, Cl61 2.34, Cl62 2.34, Cl58 2.43, Cl59 2.44, Cl60 2.46", "H73": "O80 1.01", "O74": "C75 1.27, Ni24 2.12", "O80": "H73 1.01, C78 1.33"}, "bader_charges_e": {"Ni17": 1.14, "Ni24": 1.17, "H73": 0.65, "O74": -1.22, "O80": -1.21, "sum over the atoms from the gas": 0.07}, "moments_muB": {"cell": 48.0, "Ni23": 1.62}, "gap_eV": {"r²SCAN+rVV10": 1.66, "HSE06-D3(BJ)": 3.54}, "dipole_e_Å": 0.87, "other_bonds_since_the_reactants": "Ni24–O74 formed"}, {"state": "the path's start", "is": "a minimum", "energy_eV": -0.68, "lengths_Å": {"O80–Ni23": 2.26, "H73–Cl66": 2.37, "H73–O80": 0.98, "Cl66–Ni23": 2.38}, "other_bonds_since_the_reactants": "Ni24–O74 formed"}, {"state": "saddle 1", "is": "a saddle", "energy_eV": 0.47, "lengths_Å": {"O80–Ni23": 2.02, "H73–Cl66": 1.88, "H73–O80": 1.03, "Cl66–Ni23": 3.83}, "angles_deg": {"H73–O80–Ni23": 108, "Cl66–Ni23–O80": 48, "O80–H73–Cl66": 165, "Ni23–Cl66–H73": 35}, "imaginary_wavenumber_per_cm": 109, "stiff_vibrations_per_cm": [1304, 1472, 2495], "bonded_neighbours_Å": {"Ni23": "O80 2.02, Cl61 2.22, Cl58 2.27, Cl57 2.38", "Cl66": "Ni22 2.29", "H73": "O80 1.03", "O80": "H73 1.03, C78 1.34, Ni23 2.02"}, "bader_charges_e": {"Ni23": 1.19, "Cl66": -0.65, "H73": 0.62, "O80": -1.22}, "moments_muB": {"cell": 48.0, "Ni23": 1.67}, "gap_eV": {"r²SCAN+rVV10": 1.22, "HSE06-D3(BJ)": 2.98}, "dipole_e_Å": 1.01, "other_bonds_since_the_reactants": "Ni24–O74 formed, and Ni23–Cl48 parted"}, {"state": "intermediate 1", "is": "a minimum", "energy_eV": 0.22, "lengths_Å": {"O80–Ni23": 2.09, "H73–Cl66": 1.82, "H73–O80": 1.03, "Cl66–Ni23": 4.08}, "other_bonds_since_the_reactants": "Ni23–O74 formed, and Ni23–Cl48 parted"}, {"state": "saddle 2", "is": "a saddle", "energy_eV": 0.76, "lengths_Å": {"O80–Ni23": 1.87, "H73–Cl66": 1.31, "H73–O80": 2.23, "Cl66–Ni23": 3.34}, "angles_deg": {"H73–O80–Ni23": 78, "Cl66–Ni23–O80": 74, "O80–H73–Cl66": 140, "Ni23–Cl66–H73": 45}, "imaginary_wavenumber_per_cm": 236, "stiff_vibrations_per_cm": [1467, 2607], "bonded_neighbours_Å": {"Ni23": "O80 1.87, O74 1.95, Cl61 2.18, Cl58 2.31", "Cl66": "H73 1.31, Ni22 2.54", "H73": "Cl66 1.31", "O80": "C78 1.28, Ni23 1.87"}, "bader_charges_e": {"Ni23": 1.17, "Cl66": -0.32, "H73": 0.36, "O80": -1.21}, "moments_muB": {"cell": 48.0, "Ni23": 1.63}, "gap_eV": {"r²SCAN+rVV10": 1.39, "HSE06-D3(BJ)": 3.24}, "dipole_e_Å": 1.0, "other_bonds_since_the_reactants": "Ni23–O74 formed, and Ni23–Cl48 and Ni23–Cl57 parted"}, {"state": "the path's end", "is": "a minimum", "energy_eV": 0.39, "lengths_Å": {"O80–Ni23": 1.87, "H73–Cl66": 1.34, "H73–O80": 4.33, "Cl66–Ni23": 3.62}, "stiff_vibrations_per_cm": [1485, 2144], "bonded_neighbours_Å": {"Ni23": "O80 1.87, O74 1.96, Cl61 2.22, Cl58 2.30", "Cl66": "H73 1.34, Ni22 2.45", "H73": "Cl66 1.34", "O80": "C78 1.27, Ni23 1.87"}, "bader_charges_e": {"Ni23": 1.19, "Cl66": -0.37, "H73": 0.39, "O80": -1.19}, "moments_muB": {"cell": 48.0, "Ni23": 1.65}, "gap_eV": {"r²SCAN+rVV10": 1.57, "HSE06-D3(BJ)": 3.44}, "dipole_e_Å": 0.92, "other_bonds_since_the_reactants": "Ni23–O74 and Ni24–O74 formed, and Ni23–Cl48 and Ni23–Cl57 parted"}, {"state": "the surface after the step", "is": "a minimum", "lengths_Å": {"O80–Ni23": 1.88}, "stiff_vibrations_per_cm": [1486], "bonded_neighbours_Å": {"Ni23": "O80 1.88, O74 1.97, Cl61 2.21, Cl58 2.29", "O80": "C78 1.27, Ni23 1.88"}, "bader_charges_e": {"Ni23": 1.19, "O80": -1.2}, "moments_muB": {"cell": 48.0, "Ni23": 1.65}, "gap_eV": {"r²SCAN+rVV10": 1.28, "HSE06-D3(BJ)": 3.12}, "band_edges_from_the_vacuum_eV": {"r²SCAN+rVV10": {"highest_filled": -5.57, "lowest_empty": -4.29}, "HSE06-D3(BJ)": {"highest_filled": -6.37, "lowest_empty": -3.25}}, "dipole_e_Å": 0.94, "other_bonds_since_the_reactants": "Ni23–O74 and Ni24–O74 formed, and Ni23–Cl48 and Ni23–Cl57 parted"}, {"state": "the leaving gas", "is": "a molecule of HCl", "lengths_Å": {"H73–Cl66": 1.28}, "stiff_vibrations_per_cm": [2971], "bonded_neighbours_Å": {"Cl66": "H73 1.28", "H73": "Cl66 1.28"}, "bader_charges_e": {"Cl66": -0.29, "H73": 0.29}, "homo_lumo_gap_eV": {"r²SCAN+rVV10": 7.77, "HSE06-D3(BJ)": 8.29}}]}, "structures": {"about": "Positions in Å of the reacting groups and the atoms that hold them, with the vacuum along +z. The minima and saddles are r²SCAN+rVV10's. The slab is periodic in its plane, so two bonded atoms may be printed a cell apart.", "the path's start": "Ni22 6.82 3.96 13.51; Ni23 9.75 2.00 13.56; Ni24 12.55 0.15 13.73; Cl48 9.71 2.13 11.20; Cl57 9.18 4.40 13.58; Cl58 12.06 2.55 13.47; Cl61 10.25 -0.24 13.61; Cl66 7.41 1.78 13.98; H73 8.84 2.07 15.86; O74 12.29 0.68 15.70; C75 12.68 1.65 16.36; C76 14.14 1.92 16.55; C77 11.77 2.61 16.94; C78 10.45 2.75 16.69; C79 9.60 3.81 17.30; O80 9.80 1.94 15.82; H81 14.47 2.61 15.77; H82 14.72 1.00 16.44; H83 14.34 2.39 17.51; H84 12.20 3.36 17.59; H85 9.24 4.49 16.52; H86 10.15 4.38 18.04; H87 8.73 3.36 17.79", "saddle 1": "Ni22 6.80 4.10 13.78; Ni23 10.22 2.06 14.28; Ni24 12.56 0.25 13.70; Cl48 9.78 2.10 10.99; Cl57 9.21 4.08 13.53; Cl58 12.24 2.68 13.44; Cl61 10.18 -0.04 13.57; Cl66 7.15 3.59 15.99; H73 8.99 3.23 16.17; O74 11.98 0.99 15.64; C75 12.62 1.66 16.49; C76 14.02 1.28 16.84; C77 12.07 2.82 17.13; C78 10.83 3.36 16.96; C79 10.37 4.61 17.62; O80 9.93 2.80 16.14; H81 14.70 1.92 16.26; H82 14.22 0.25 16.56; H83 14.23 1.45 17.89; H84 12.72 3.35 17.81; H85 10.17 5.37 16.86; H86 11.12 4.98 18.32; H87 9.43 4.43 18.14", "saddle 2": "Ni22 6.78 4.19 13.53; Ni23 10.65 1.29 14.81; Ni24 12.69 0.01 13.62; Cl48 9.73 2.15 11.23; Cl57 9.05 4.57 13.63; Cl58 12.18 2.47 13.55; Cl61 10.36 -0.52 13.62; Cl66 7.39 1.90 14.44; H73 8.43 2.63 14.73; O74 12.21 0.56 15.72; C75 12.83 1.27 16.60; C76 14.17 0.77 17.01; C77 12.33 2.45 17.16; C78 11.10 3.07 16.87; C79 10.73 4.35 17.54; O80 10.23 2.62 16.06; H81 14.90 1.06 16.25; H82 14.16 -0.32 17.05; H83 14.49 1.18 17.97; H84 12.96 2.95 17.88; H85 10.70 5.13 16.77; H86 11.44 4.64 18.32; H87 9.73 4.28 17.96", "the path's end": "Ni22 6.86 4.08 13.48; Ni23 10.75 1.53 14.97; Ni24 12.69 0.06 13.68; Cl48 9.71 2.14 11.21; Cl57 9.10 4.51 13.58; Cl58 12.25 2.55 13.56; Cl61 10.32 -0.28 13.76; Cl66 7.40 1.70 13.61; H73 8.41 1.77 12.73; O74 12.31 0.60 15.72; C75 13.05 1.14 16.63; C76 14.32 0.43 16.95; C77 12.71 2.31 17.30; C78 11.56 3.10 17.11; C79 11.38 4.35 17.91; O80 10.62 2.85 16.29; H81 15.14 0.88 16.37; H82 14.25 -0.62 16.68; H83 14.57 0.53 18.01; H84 13.41 2.65 18.05; H85 11.47 5.20 17.23; H86 12.12 4.45 18.70; H87 10.37 4.38 18.33"}, "notes_on_the_results": {"doubts": ["The path's start lies 0.47 eV above the adsorbed complex. No path up to it was converged, so a higher saddle may lie there.", "Another proposed path, which might be lower, came to nothing in DFT. The path has a hump, at which no saddle was found.", "The potential also found a route to the products apart with no saddle, whose top it puts at +0.3 eV, so the gas may be able to leave without crossing this one.", "By the surface after the step, Ni23 has lost 2 further bonds and risen 1.4 Å. So this path also pulls that atom from its site, and says little about the step at a more open one.", "At saddle 2 none of the step's own bonds is clearly forming or breaking: each is either well beyond a bond's length or little changed by the unstable mode, in which H73 moves most. So it's either a very loose saddle or that of another motion on the way, such as a group's turning. Values that rest on it are this path's, and a better path may lie lower.", "This path leaves the surface 1.03 eV above its lowest form, so its reaction energy, and any rise to its products, overstate what the exchange has to cost."]}, "run_times": ["search for a molecule's low forms with the learned potential OrbMol-v2, 2 runs (2 to 15 atoms): 9 to 105 s each on 8 vCPUs (AMD EPYC).", "search for the step's paths with the learned potential PET-MAD and D3(BJ), 2 runs (87 atoms): 7,337 to 9,113 s each on 16 vCPUs (AMD EPYC).", "r²SCAN+rVV10 relaxation, with the learned potential PET-MAD choosing the steps, 16 runs (72 to 87 atoms): 124 to 945 s each on 16 vCPUs (AMD EPYC, AMD EPYC 9755, Intel Xeon, Intel Xeon 6975P-C).", "r²SCAN+rVV10 single point, with a search for lower electronic states, 21 runs (72 to 87 atoms): 85 to 494 s each on 16 vCPUs (AMD EPYC, Intel Xeon, Intel Xeon 6975P-C, Intel Xeon Platinum 8488C).", "r²SCAN+rVV10 relaxation of a molecule in the DFT code, with the learned potential PET-MAD choosing the steps, 4 runs (2 to 15 atoms): 15 to 26 s each on 8 vCPUs (AMD EPYC, AMD EPYC 9755).", "r²SCAN+rVV10 single point of a molecule in the DFT code, with a search for lower electronic states, 6 runs (2 to 15 atoms): 13 to 48 s each on 8 vCPUs (AMD EPYC, AMD EPYC 9755, Intel Xeon).", "r²SCAN+rVV10 search for saddles and their ends in the DFT code, with the learned potential PET-MAD choosing the steps, 2 runs (87 atoms): 24,665 to 37,945 s each on 16 vCPUs (AMD EPYC, Intel Xeon 6975P-C).", "rev-vdW-DF2 single point of a molecule in the DFT code, with a search for lower electronic states, 4 runs (2 to 15 atoms): 12 to 30 s each on 8 vCPUs (AMD EPYC).", "RPBE single point of a molecule in the DFT code, with a search for lower electronic states, 4 runs (2 to 15 atoms): 9 to 18 s each on 8 vCPUs (AMD EPYC).", "HSE06-D3(BJ) single point of a molecule in the DFT code, with a search for lower electronic states, 3 runs (2 to 15 atoms): 10 to 35 s each on 8 vCPUs (AMD EPYC).", "ωB97M-V single point of a molecule in the DFT code, with a search for lower electronic states, 3 runs (2 to 15 atoms): 28 to 82 s each on 8 vCPUs (AMD EPYC).", "rev-vdW-DF2 single point, with a search for lower electronic states, 5 runs (72 to 87 atoms): 80 to 385 s each on 16 vCPUs (AMD EPYC, AMD EPYC 9755, Intel Xeon).", "RPBE single point, with a search for lower electronic states, 5 runs (72 to 87 atoms): 45 to 115 s each on 16 vCPUs (AMD EPYC, Intel Xeon, Intel Xeon 6975P-C).", "HSE06-D3(BJ) single point, with a search for lower electronic states, 3 runs (72 to 87 atoms): 20 to 36 s each on one H100.", "ωB97M-V single point, with a search for lower electronic states, 3 runs (72 to 87 atoms): 65 to 71 s each on one H100.", "rev-vdW-DF2 single points on 5 structures in the DFT code, with a search for lower electronic states (87 atoms): 479 s on 16 vCPUs (AMD EPYC).", "RPBE single points on 5 structures in the DFT code, with a search for lower electronic states (87 atoms): 676 s on 16 vCPUs (Intel Xeon).", "HSE06-D3(BJ) single points on 5 structures in the DFT code, with a search for lower electronic states (87 atoms): 118 s on one H100.", "ωB97M-V single points on 5 structures in the DFT code, with a search for lower electronic states (87 atoms): 368 s on one H100.", "r²SCAN+rVV10 force constants by finite differences in the DFT code, 8 runs (72 to 87 atoms): 740 to 2,445 s each on 16 vCPUs (AMD EPYC, AMD EPYC 9755, Intel Xeon, Intel Xeon 6975P-C).", "r²SCAN+rVV10 force constants by finite differences in the DFT code, 3 runs (2 to 15 atoms): 23 to 125 s each on 8 vCPUs (AMD EPYC).", "search for the lowest product with the learned potential PET-MAD and D3(BJ) (87 atoms): 289 s on 16 vCPUs (AMD EPYC).", "search for bound states with the learned potential PET-MAD and D3(BJ) (87 atoms): 180 s on 16 vCPUs (Intel Xeon).", "HSE06-D3(BJ) single point, with a search for lower electronic states, 2 runs (72 to 85 atoms): 25 to 28 s each on one H200.", "ωB97M-V single point, with a search for lower electronic states, 2 runs (72 to 85 atoms): 49 to 62 s each on one H200.", "search for low forms with the learned potential PET-MAD and D3(BJ) (85 atoms): 607 s on 16 vCPUs (Intel Xeon).", "anneals by molecular dynamics, and relaxations with a learned potential, and not DFT (85 atoms): 97 s on one shared H100.", "r²SCAN+rVV10 relaxation of a molecule in the DFT code, with the learned potential OrbMol-v2 choosing the steps, 2 runs (2 to 15 atoms): 13 to 28 s each on 16 vCPUs (AMD EPYC).", "HSE06-D3(BJ) single point of a molecule in the DFT code, with a search for lower electronic states (15 atoms): 13 s on one H200.", "ωB97M-V single point of a molecule in the DFT code, with a search for lower electronic states (15 atoms): 21 s on one H200."]}